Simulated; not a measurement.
{"formula": "La2ZnTiO6", "space_group": "P2_1/c", "property": "point defect", "of": {"defect": "Li on Zn's site"}, "method": {"name": "DD-RSH-CAM supercell at one k-point, with the atoms held where r²SCAN left them after a search in PBEsol, and corrected for its size", "program": "VASP 6.6.1, with our DFT code for the band gap and the permittivities, and pydefect 0.10.1 for the correction", "known_error": "Four deep acceptors' levels were 0.4 to 1.2 eV deeper than measured."}, "notes": ["Charges from +1 to −1 were calculated, in a supercell of 80 atoms whose images lie 11.1 Å apart. There, at one mean-value k-point, away from Γ, VASP relaxed ten defect structures with PBEsol, and then, with r²SCAN, the best at each charge that the defect held. A relaxation stops, often at its first step in the second functional, once it is predicted to gain under 4 meV more in the first or 8 meV in the second, and that gain is counted. One that runs out of steps may have up to 50 meV left. The size correction (after Kumagai and Oba) uses a static permittivity of 37 to 40 by axis.", "VASP then ran DD-RSH-CAM on three of the defect's structures and on the perfect cell, with the atoms held. Those are the states that were stable in r²SCAN or might become so, and the hybrid hasn't tested any other charge. The valence-band top is the perfect cell's highest level, moved by r²SCAN's step from its k-point to the true top, and the gap of 5.9 eV is DD-RSH-CAM's by our DFT code. DD-RSH-CAM's share of exact exchange falls from 100% at short range to 20% at long range, which is the inverse of the crystal's electronic permittivity, and is half way between at 0.3 Å. Where a band edge is made of d levels whose shell isn't full, DD-RSH-CAM's gap can be far too wide: by 1 to 3 eV in the monoxides from MnO to NiO (Liu et al., 2020, J. Phys.: Condens. Matter 32, 015502). In our tests it is 0.7 eV too wide in TiO₂, whose shell is empty, and in LiCoO₂, whose cobalt has no moment, it is 6.5 eV where HSE06 gives 4.2.", "This Li has no valence electron left to give once the defect's charge is −1, so at +1 the further holes are on the host's atoms. Only the nearest neighbours are listed, so longer bonds may be left out.", "The remaining notes are on the crystal's structure and ground state.", "In a wide-gap oxide of Ti, V, Nb, Ta, Mo or W, the gap in r²SCAN is typically 0 to 15% below the measured edge of absorption, by our tests."], "caution": "Some of these results are doubtful; see the notes after them.", "values": {"host_band_gap_eV": 5.9, "stable_charges": [1, -1], "transition_levels": [{"charges": "+1/-1", "above_valence_band_eV": 1.19, "below_conduction_band_eV": 4.71}]}, "structure": {"cell": {"a": 5.568, "b": 5.629, "c": 9.651, "beta": 125.17}, "sites": [["La", "4e", 0.2572, 0.0387, 0.7492], ["Zn", "2a", 0, 0, 0], ["Ti", "2d", 0.5, 0, 0.5], ["O", "4e", 0.1773, 0.0205, 0.2588], ["O", "4e", 0.2628, 0.7023, 0.0421], ["O", "4e", 0.3433, 0.2192, 0.0446]], "relaxed_in": "r²SCAN", "starting_structure": "a measured one from the Crystallography Open Database"}, "ground_state": {"method": "r²SCAN", "program": "our DFT code", "energy_above_hull_meV_per_atom": 0, "magnetic_order": "none"}, "notes_on_the_results": {"notes": ["As the Fermi level rises through the gap, the defect's charge goes from +1 to −1. (+1/−1) lies 1.19 eV above the valence-band top and 4.71 eV below the conduction-band bottom. It takes more than one electron at once (negative U), and there the charge 0 lies 0.32 eV higher.", "Counting from the valence-band top, the study from r²SCAN's energies, in HSE06's gap of 4.7 eV, has (+1/−1) at 0.40 eV. That puts (+1/−1) 4.29 eV below HSE06's conduction-band bottom.", "At a charge of −1, it has 6 O at 2.11 to 2.15 Å, where Zn had 6 O at 2.10 Å. At a charge of +1, it has 5 O at 1.88 to 2.12 Å, where Zn had 6 O at 2.10 Å (of which 1 O is now 2.31 Å away), and lies 0.3 Å off the site, and one O atom has moved 1.1 Å off its site, and two O have formed a bond of 1.50 Å.", "At a charge of +1, DD-RSH-CAM leaves a force of 1.3 eV/Å, net of any in the perfect cell, on an atom, so that state might gain up to some tenths of an eV by relaxing."]}, "run_times": {"this_property": ["Our DFT code, r²SCAN DFPT permittivity and Born charges with their ground state (20 atoms, 36 k-points, further k-points of its own for the field's response): 18 s on 16 vCPUs (AMD EPYC).", "Our DFT code, RPA@r²SCAN dielectric matrix at one q-point with its ground state (20 atoms, 2 k-points, 1,031 empty bands, 150 eV screening cutoff): 22 s on 16 vCPUs (AMD EPYC).", "Our DFT code, DD-RSH-CAM single point (20 atoms, 24 k-points): 74 s on 16 vCPUs (AMD EPYC).", "Our DFT code, DD-RSH-CAM's screened stand-in single point with band energies (20 atoms, 24 k-points, bands at 5 k-points): 2.2 min on 16 vCPUs (AMD EPYC).", "Our DFT code, r²SCAN single point (20 atoms, 36 k-points): 17 s on 4 vCPUs (AMD EPYC).", "Our DFT code, HSE06 single point with band energies (20 atoms, 24 k-points, bands at 5 k-points): 2.1 min on 16 vCPUs (AMD EPYC).", "Our DFT code, r²SCAN single point with band energies (20 atoms, 72 k-points, bands at 4 k-points): 25 s on 4 vCPUs (AMD EPYC).", "Our DFT code, r²SCAN DFPT Γ-point phonons, permittivity and Born charges with their ground state (20 atoms, 36 k-points, further k-points of its own for the field's response): 48 s on 16 vCPUs (AMD EPYC).", "pydefect, finite-size charge corrections, 15 runs: 2 to 3 s each on 4 vCPUs, summing to 31 s.", "Its runs, timed or not, include those on the perfect crystal, and the semilocal search for the defect's structures."]}}